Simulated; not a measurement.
{"formula": "Ba2SmMoO6", "space_group": "P-1", "property": "altermagnetism and spin splitting", "method": {"name": "r²SCAN+U (U = 2.7 eV on Mo)", "program": "our DFT code", "known_error": "Its classing of a given order agreed with a second analysis for all 137 antiferromagnets in our tests, so it is as sure as the calculated order and structure."}, "notes": ["These values belong to the calculated collinear order, which may well not be the real one, and another order would have others.", "In the calculated order, spins are opposed in all of the Mo–Mo pairs at 5.97 Å and in none at 6.00 Å. The real crystal's pattern can be another.", "The class leaves out the moments of the 4f electrons that are held in the core, and so holds only while those have no order of their own.", "The remaining notes are on the crystal's structure and ground state.", "Sm is calculated as trivalent, with its 4f electrons held in the core, so their moment and levels are left out. Its PAW file is pslibrary's, regenerated with an added f projector that was set by agreement with VASP.", "Sm's empty 4f level may really lie below the conduction band, and narrow the gap.", "The gap in r²SCAN+U may be too narrow, but a U on Mo or W can also open a gap in a crystal that is really a metal.", "r²SCAN+U can choose the wrong magnetic order, or give one to a crystal that really has none.", "A U can give moments to a compound with one d electron that really has none, as it does the metal SrVO₃, and VO₂, whose ions really pair.", "With a U, an order of the d orbitals can distort a crystal far more than it really does."], "caution": "The crystal's structure or ground state is in some doubt; see the notes after the results.", "structure": {"cell": {"a": 5.965, "b": 5.98, "c": 6.001, "alpha": 119.13, "beta": 119.23, "gamma": 91.11}, "sites": [["Ba", "2i", 0.2486, 0.7458, 0.4959], ["Sm", "1a", 0, 0, 0], ["Mo", "1e", 0.5, 0.5, 0], ["O", "2i", 0.2303, 0.698, 0.0009], ["O", "2i", 0.2744, 0.278, 0.5314], ["O", "2i", 0.3008, 0.2298, 0.9818]], "relaxed_in": "r²SCAN+U (U = 2.7 eV on Mo)", "starting_structure": "a calculated one from the Materials Project"}, "values": {"is_altermagnet_without_4f_moments": false, "largest_spin_moment_within_a_sphere_without_4f_moments_μB": 0.52}, "ground_state": {"method": "r²SCAN+U", "program": "our DFT code", "energy_above_hull_meV_per_atom": 0, "magnetic_order_without_4f_moments": "antiferromagnetic"}, "notes_on_the_results": {"notes": ["It isn't an altermagnet, since a translation takes one spin's atoms to the other's, which makes the two spins' bands the same at every k-point. None of the orders that were searched is one.", "The remaining notes are on the crystal's structure and ground state.", "The crystal's relaxation began in space group I4/m with 10 atoms in the primitive cell, and didn't keep that symmetry."]}}